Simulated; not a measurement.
{"formula": "Zr3Ni3Sb4", "space_group": "I-43d", "property": "electric field gradients and quadrupole couplings", "method": {"name": "r²SCAN", "program": "our DFT code", "known_error": "In our tests on 74 crystals, 83 quadrupole couplings of various elements lay typically 10% from the measured ones, and within 25% four times in five, though small ones can be far off."}, "notes": ["The gradients are for atoms at rest. Vzz is the tensor's principal value of largest size. A coupling is the size of eQVzz/h, for the isotope's tabulated quadrupole moment Q (Stone, IAEA, INDC(NDS)-0833, 2021).", "Spin–orbit coupling is left out, which can move the gradients at and beside Sb. In our tests it moved some heavy elements' by next to nothing, and Bi's in Bi₂Se₃ by over half.", "The gradient at Ni is less sure than the known error says. In our repeats of gradients over 0.3 × 10²¹ V/m² that passed our other checks, our DFT code's and VASP's sizes differed by over a quarter at 17 of 48 sites of Ni and 12 of 44 of Ir, against 4% of all others."], "caution": "The crystal's structure or ground state is in some doubt; see the notes after the results.", "structure": {"cell": {"a": 9.093}, "sites": [["Zr", "12a", 0.375, 0, 0.25], ["Ni", "12b", 0.875, 0, 0.25], ["Sb", "16c", 0.0812, 0.0812, 0.0812]], "relaxed_in": "r²SCAN", "starting_structure": "a measured one from the Crystallography Open Database"}, "values": {"sites": {"Zr": {"Vzz_1e21_V_per_m2": 4.54, "asymmetry": 0.0, "isotope": "91Zr", "quadrupole_coupling_size_MHz": 19.3, "highest_NQR_line_MHz": 5.79}, "Ni": {"Vzz_1e21_V_per_m2": 1.77, "asymmetry": 0.0, "isotope": "61Ni", "quadrupole_coupling_size_MHz": 6.92, "highest_NQR_line_MHz": 3.46}, "Sb": {"Vzz_1e21_V_per_m2": -9.89, "asymmetry": 0.0, "Vzz_axis": "along ⟨111⟩", "isotope": "121Sb", "quadrupole_coupling_size_MHz": 130, "highest_NQR_line_MHz": 38.9}}}, "ground_state": {"method": "r²SCAN", "program": "our DFT code", "energy_above_hull_meV_per_atom": 16, "magnetic_order": "none"}, "notes_on_the_results": {"notes": ["Among the atoms of Sb, Vzz lies along 4 different directions.", "By Löwdin's projections, Sb's p orbital along the axis of Vzz holds 1.32 electrons, and the two across it 1.22 each on average. These counts move charge from anions to cations, so they compare only between sites with like neighbours, and to about 0.03 electron. In our tests an imbalance of under 0.2 electron followed the gradient poorly.", "The remaining notes are on the crystal's structure and ground state.", "Without spin–orbit coupling, a narrow gap in r²SCAN of a compound of Sb, Te, Hg or Tl can be too wide as well as too narrow."]}, "run_times": {"this_property": ["Our DFT code, r²SCAN single point with electric field gradients (20 atoms, 5×5×5 k-mesh): 43 s on 4 vCPUs (Intel Xeon).", "Our DFT code, r²SCAN single point (20 atoms, 5×5×5 k-mesh): 32 s on 4 vCPUs (AMD EPYC).", "Together these used 5.0 vCPU-minutes."]}}